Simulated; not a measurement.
{"formula": "Rb2ZnSi2O6", "space_group": "C222_1", "property": "electric field gradients and quadrupole couplings", "method": {"name": "r²SCAN", "program": "dft", "known_error": "In our tests on 74 crystals, 83 quadrupole couplings of various elements lay typically 10% from the measured ones, and within 25% four times in five, though small ones can be far off."}, "notes": ["The gradients are for atoms at rest. Vzz is the tensor's principal value of largest size. A coupling is the size of eQVzz/h, for the isotope's tabulated quadrupole moment Q (Stone, IAEA, INDC(NDS)-0833, 2021). A site's number counts its element's sites in the structure's order.", "The remaining notes are on the crystal's structure and ground state.", "The gap in r²SCAN is typically 20 to 30% too narrow, by our tests."], "values": {"sites": {"Rb": {"Vzz_1e21_V_per_m2": 5.55, "asymmetry": 0.59, "isotope": "87Rb", "quadrupole_coupling_size_MHz": 17.9, "highest_NQR_line_MHz": 9.46}, "Zn": {"Vzz_1e21_V_per_m2": 2.93, "asymmetry": 0.55, "Vzz_axis": "at 79° to its shortest bond (to O)", "isotope": "67Zn", "quadrupole_coupling_size_MHz": 8.64, "highest_NQR_line_MHz": 2.46}, "Si": {"Vzz_1e21_V_per_m2": -3.24, "asymmetry": 0.33}, "O1": {"Vzz_1e21_V_per_m2": 7.27, "asymmetry": 0.54, "isotope": "17O", "quadrupole_coupling_size_MHz": 4.5, "highest_NQR_line_MHz": 1.28}, "O2": {"Vzz_1e21_V_per_m2": 8.0, "asymmetry": 0.15, "isotope": "17O", "quadrupole_coupling_size_MHz": 4.95, "highest_NQR_line_MHz": 1.48}, "O3": {"Vzz_1e21_V_per_m2": 6.71, "asymmetry": 0.23, "isotope": "17O", "quadrupole_coupling_size_MHz": 4.16, "highest_NQR_line_MHz": 1.23}, "O4": {"Vzz_1e21_V_per_m2": 5.83, "asymmetry": 0.41, "isotope": "17O", "quadrupole_coupling_size_MHz": 3.61, "highest_NQR_line_MHz": 1.05}}}, "structure": {"cell": {"a": 6.571, "b": 9.616, "c": 10.51}, "sites": [["Rb", "8c", 0.1107, 0.172, 0.4211], ["Zn", "4b", 0, 0.8121, 0.25], ["Si", "8c", 0.1493, 0.4787, 0.6381], ["O", "4a", 0.4746, 0, 0], ["O", "4b", 0, 0.4574, 0.25], ["O", "8c", 0.1467, 0.0707, 0.8679], ["O", "8c", 0.1868, 0.3154, 0.6619]], "relaxed_in": "r²SCAN", "starting_structure": "a guess, made by putting other elements into another crystal's structure, and relaxing or resizing it with learned potentials"}, "ground_state": {"method": "r²SCAN", "program": "dft", "energy_above_hull_meV_per_atom": 0, "magnetic_order": "none"}, "run_times": {"this_property": ["r²SCAN single point with electric field gradients (22 atoms, 144 k-points): 16 s on 16 vCPUs (Intel Xeon)."]}}